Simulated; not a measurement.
{"formula": "La4Cu6MnS10", "space_group": "P-1", "property": "relaxed structure and ground state", "method": {"name": "r²SCAN+D4", "program": "dft", "in_general": "The crystal is relaxed with density functional theory in a plane-wave PAW code, using r²SCAN+D4, with spin. That is r²SCAN, a meta-GGA functional, with the D4 correction for dispersion forces. DFT starts from a learned potential's guess (PET-MAD or PET-OMat) where that lies near the starting structure, and from the starting structure too where the guess goes far. A few collinear magnetic orders are tried wherever a moment survives, and the relaxation keeps the starting symmetry unless such an order lowers it. All this is at 0 K, for perfectly ordered crystals, without zero-point energy, spin–orbit coupling or a Hubbard U. D4 adds an attraction between pairs of atoms, whose strength goes by their elements, their numbers of neighbours and their estimated charges, and a term for triples. For many elements the pairs' strength can change abruptly with the number of neighbours, which put steps of up to 40 meV per atom in the energies of their measured crystals as we scaled the cells. Such steps turned up with Be, Na, Mg, K, Ca, Cr, Mn, Fe, Co, Ni, Rb, Sr, Tc, Ru, Pd, In, Sn, Cs, Ba, Eu, Re, Os, Tl and Pb, though seldom with some of them. Smaller ones, of up to about 7 meV per atom, also turned up with some of the other elements, most often Mo and W."}, "notes": ["The dispersion term of r²SCAN+D4 can change abruptly with an atom's number of neighbours. As we scaled measured crystals' cells, this put steps of up to 36 meV per atom in the energies of some with Mn. We didn't check this crystal or its elements' references for such a step. One could make its cell and energy wrong."], "values": {"volume_Å3_per_atom": 19.11, "density_g_per_cm3": 5.43, "formation_energy_eV_per_atom": -1.448, "band_gap_eV": 1.73, "least_direct_gap_eV": 1.73, "magnetic_order": "antiferromagnetic", "net_spin_moment_μB_per_formula_unit": 0.0, "largest_atomic_spin_moment_μB": 4.32}, "structure": {"cell": {"a": 6.561, "b": 7.28, "c": 8.786, "alpha": 83.54, "beta": 74.31, "gamma": 89.9}, "sites": [["La", "2i", 0.2244, 0.4261, 0.6729], ["La", "2i", 0.4425, 0.0897, 0.2527], ["Cu", "2i", 0.0557, 0.8382, 0.5495], ["Cu", "2i", 0.1684, 0.4041, 0.0738], ["Cu", "2i", 0.2756, 0.7044, 0.1553], ["Mn", "1a", 0, 0, 0], ["S", "2i", 0.0273, 0.9151, 0.2833], ["S", "2i", 0.1824, 0.4084, 0.3319], ["S", "2i", 0.1804, 0.6921, 0.9186], ["S", "2i", 0.3719, 0.2047, 0.9264], ["S", "2i", 0.4099, 0.7709, 0.4992]], "relaxed_in": "r²SCAN+D4", "starting_structure": "a measured one from the Crystallography Open Database", "before_relaxation": {"space_group": "P-1", "cell": {"a": 6.608, "b": 7.325, "c": 8.784, "alpha": 83.46, "beta": 74.4, "gamma": 90}, "sites": [["La", "2i", 0.2226, 0.4264, 0.6741], ["La", "2i", 0.4391, 0.0902, 0.2543], ["Cu", "2i", 0.0617, 0.8378, 0.5549], ["Cu", "2i", 0.1653, 0.4006, 0.0739], ["Cu", "2i", 0.2822, 0.6996, 0.1607], ["Mn", "1a", 0, 0, 0], ["S", "2i", 0.028, 0.9134, 0.2838], ["S", "2i", 0.182, 0.4085, 0.3344], ["S", "2i", 0.1878, 0.6903, 0.9166], ["S", "2i", 0.3669, 0.199, 0.9267], ["S", "2i", 0.4161, 0.7692, 0.4976]]}}, "measured": ["Measured at an unlisted temperature: a = 6.608 Å, b = 7.325 Å, c = 8.784 Å, α = 83.46°, β = 74.40° and γ = 90.00° (Ijjaali et al., Journal of Solid State Chemistry 172, 127, 2003; COD 1531571). The relaxed volume is 1.3% smaller. In the measured cell, the relaxed fractional coordinates put every atom within 0.08 Å of its measured place."], "notes_on_the_results": {"notes": ["Relaxed La₄Cu₆MnS₁₀: space group P-1, 21 atoms in the primitive cell, 19.11 Å³ per atom, 5.43 g/cm³", "Neighbours: La1 has 7 S at 2.87 to 3.10 Å and 4 Cu at 3.26 to 3.43 Å [1 more S at 3.85 Å]. La2 has 7 S at 2.88 to 3.05 Å and 4 Cu at 3.30 to 3.46 Å. Cu1 has 4 S at 2.31 to 2.42 Å, 1 Cu at 2.59 Å and 3 La (1 at 3.33, 1 at 3.36 and 1 at 3.46 Å) [CuS₄ tetrahedron, angles 101 to 116°]. Cu2 has 4 S at 2.25 to 2.38 Å, 1 Cu at 2.53 Å, 3 La (1 at 3.26, 1 at 3.41 and 1 at 3.43 Å) and 1 Mn at 3.33 Å [CuS₄ tetrahedron, angles 98 to 118°; 1 more Cu at 3.11 Å]. Cu3 has 4 S at 2.30 to 2.48 Å, 1 Cu at 2.53 Å, 1 Mn at 3.23 Å and 2 La at 3.30 and 3.31 Å [CuS₄ tetrahedron, angles 101 to 118°]. Mn has 6 S (2 at 2.55, 2 at 2.61 and 2 at 2.75 Å) [MnS₆ octahedron, angles 85 to 95°]. S1 has 3 Cu (1 at 2.38, 1 at 2.40 and 1 at 2.42 Å), 1 Mn at 2.55 Å and 2 La at 2.92 and 2.94 Å. S2 has 3 Cu (1 at 2.30, 1 at 2.34 and 1 at 2.48 Å) and 3 La (1 at 2.91, 1 at 2.93 and 1 at 3.10 Å). S3 has 3 Cu (1 at 2.34, 1 at 2.36 and 1 at 2.38 Å), 1 Mn at 2.61 Å and 2 La at 2.89 and 3.02 Å. S4 has 2 Cu at 2.25 and 2.30 Å (113° apart), 1 Mn at 2.75 Å and 3 La (1 at 2.88, 1 at 2.97 and 1 at 3.05 Å). S5 has 1 Cu at 2.31 Å and 4 La at 2.87 to 2.96 Å. The shortest La–Mn distance is 3.83 Å.", "Formation energy: −1.448 eV per atom, from double hcp La (space group P6_3/mmc), fcc Cu (space group Fm-3m), antiferromagnetic δ-Mn (space group Im-3m, not its usual form) and orthorhombic S₈ (space group Fddd).", "Magnetism: antiferromagnetic, with no net moment. Spins are opposed in all of the Mn–Mn pairs at 6.56 Å and in none at 7.28 Å. The spins form alternating (101) layers, 5.9 Å apart. The moments within atomic spheres, whose radii are about 0.4 of each atom's shortest bond and so grow with it, are Mn ±4.32 μB. With these spins parallel, the net moment is 5.00 μB per formula unit, which counts the spin outside the spheres too.", "This is the lowest state found from eight collinear starts. On the structure relaxed from parallel spins, rougher runs with fewer k-points give the states these energies in meV per Mn, by the share of Mn–Mn pairs that are opposed: this order (all at 6.56 Å, none at 7.28 Å and all at 8.79 Å), −3.5; all at 6.56 Å, all at 7.28 Å and all at 8.79 Å, −3.3; none at 6.56 Å, all at 7.28 Å and all at 8.79 Å, −3.2; none at 6.56 Å, none at 7.28 Å and all at 8.79 Å, −3.1; parallel, 0. With the full k-points, and relaxed only where that promised a gain, this state lies 2.7 meV per Mn below parallel spins. Relaxing this order promised next to no gain, so its structure is the one to which the parallel start relaxed. The list leaves out further states, from −2.9 up.", "Band gap (r²SCAN+D4): 1.73 eV, direct. That is in the zone of the magnetic cell, which is twice as large as the crystal's primitive cell and folds its bands."]}, "run_times": {"this_calculation": ["The learned potential PET-OMat, first guess at the structure, which DFT may not use (21 atoms): 13 s on 4 vCPUs (AMD EPYC).", "r²SCAN+D4 single point, 15 runs (spin-polarised): from 6 s (21 atoms, 18 k-points, light settings) to 1.7 min (42 atoms, 48 k-points) on 16 vCPUs, summing to 4.7 min.", "r²SCAN+D4 single point (21 atoms, 16 k-points, spin-polarised, light settings): 13 s on 4 vCPUs (AMD EPYC).", "r²SCAN+D4 relaxation (21 atoms, 30 k-points, spin-polarised, 6 steps): 22 s on 16 vCPUs (AMD EPYC).", "r²SCAN+D4 single point with band energies, 2 runs (42 atoms, 48 k-points, spin-polarised): 40 s (bands at 14 k-points) and 2.3 min (bands at 82 k-points) on 16 vCPUs (AMD EPYC).", "Together these used 2.2 vCPU-hours."]}}